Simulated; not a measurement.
{"formula": "ZrMn2GeC", "space_group": "Cmcm", "property": "magnetocrystalline anisotropy and orbital moments", "method": {"name": "r²SCAN with spin–orbit coupling, in the projected form, by second variation, summed by tetrahedra, without the spins' canting", "program": "dft", "known_error": "On 20 ferromagnetic metals in our tests, given their measured structures and orders, it had the measured easy direction for 16 and the anisotropy constant within a factor of two for 10, but another order can reverse its sign. r²SCAN has no unique form for spins that can tilt. On 60 random magnets with small cells, in the DFT code but with smearing, older PAW data and coarser k-meshes, the spin–orbit part in its multicollinear form, which we trust less, differed from the projected form's by a median of 21%, and had the other sign for 6."}, "notes": ["The anisotropy is for 0 K, and includes the dipolar energy. We haven't tested the orbital moments against measurements.", "The remaining notes are on the crystal's structure and ground state.", "r²SCAN can give a metal moments that are too large, or that the real one lacks, and can choose the wrong order."], "structure": {"cell": {"a": 3.388, "b": 11.514, "c": 7.077}, "sites": [["Zr", "4c", 0, 0.4714, 0.25], ["Mn", "8f", 0, 0.1583, 0.0503], ["Ge", "4c", 0, 0.7439, 0.25], ["C", "4a", 0, 0, 0]], "relaxed_in": "r²SCAN", "starting_structure": "a calculated one from the Alexandria database"}, "values": {"anisotropy_constant_MJ_per_m3": 0.77, "anisotropy_energy_meV_per_magnetic_atom": 0.17, "easy_axis": "a", "hard_axis": "b", "direction_is_clear_of_the_k_point_error": true, "orbital_moments_μB": {"spins along a": {"Mn": 0.014}, "spins along c": {"Mn": 0.011}}}, "ground_state": {"method": "r²SCAN", "program": "dft", "energy_above_hull_meV_per_atom": 132, "magnetic_order": "antiferromagnetic"}, "notes_on_the_results": {"notes": ["In the calculated order, spins are parallel out to 3.39 Å, and opposed in all of the Mn–Mn pairs at 3.71 Å and in none at 4.25 Å. The real crystal's pattern can be another.", "Spin–orbit coupling is added to the collinear state by second variation. In r²SCAN the spin moments within atomic spheres are Mn ±2.38, Ge ±0.13 μB.", "The easiest direction is a. Spins along c cost 0.165 meV per magnetic atom more, and along b, the hardest, 0.258. The barrier between the first two is K = 0.77 MJ/m³, to within about 0.01 from the k-points and how they are summed.", "In meV per magnetic atom, the energy along c less that along a is made of +0.159 from spin–orbit coupling in second variation with smearing, −0.003 from removing the smearing and +0.010 from the dipolar fields between the atoms (without a sample's shape). Half the change in each element's spin–orbit energy is Zr +0.007, Mn +0.168, Ge −0.019, C +0.000. That splits what two elements cause together equally between them, and would add up to the first part if second order were exact.", "Orbital moments are means over a site's atoms, projected on orthogonalised (Löwdin) atomic orbitals, in second variation, and positive where parallel to the atom's spin.", "The dipolar part is summed over the spin density of the run without spin–orbit coupling. It leaves out each atom's field on itself, taking an atom to be all the points that lie nearest to it. With touching spheres as the atoms, it would be +0.017 meV per magnetic atom, in place of +0.010.", "In its projected form, r²SCAN sees the spin density only along the direction that is being tested, so a tilt of the spins away from that direction has no exchange field. Symmetry lets the spins cant when they lie along some of these directions. The projected form leaves out the energy of that canting, which can exceed the whole anisotropy, and reverse its sign.", "The finest k-mesh has 1,296 points. The directions' energies are summed on it by tetrahedra, which have no smearing but converge more slowly with the k-mesh. The density, the spin and orbital moments and the elements' shares have a Gaussian smearing of 0.1 eV. The PAW data and the cutoff, of 528 eV, are the defaults of the DFT code."]}, "run_times": {"this_property": ["r²SCAN single point (20 atoms, 162 k-points, spin-polarised): 16 s on 8 vCPUs (Intel Xeon).", "NumPy and SciPy, dipolar sum over the spin density: 6 s on 8 vCPUs (Intel Xeon).", "r²SCAN single point with force-theorem magnetic anisotropy, continued from the converged state (20 atoms, 162 k-points, 1,296-point k-mesh for the non-self-consistent bands, spin-polarised): 5.2 min on 8 vCPUs (Intel Xeon).", "Together these used 45 vCPU-minutes."]}}